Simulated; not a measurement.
{"formula": "RbIn3S5", "space_group": "P2/m", "property": "surface energy and band edges", "of": {"face": "(0 0 1)", "termination": "half a plane of RbS, with In at 0.99 Å beneath it as cut"}, "method": {"name": "r²SCAN+rVV10 on a slab", "program": "dft"}, "notes": ["The cut leaves half of one plane on each side, and a face that ends in a whole plane can have very different values.", "The cut breaks 10.7 In–S (2.60 to 2.83 Å) and 10.7 Rb–S (3.57 to 3.73 Å) bonds per nm², for the two new faces together.", "The slab is bare and stoichiometric. A learned potential (PET-OMat) chose its cut and starting positions, from which r²SCAN+rVV10 relaxed it.", "The remaining notes are on the crystal's structure and ground state.", "The gap in r²SCAN+rVV10 is typically 20 to 30% too narrow, by our tests."], "caution": "Some of these results are doubtful; see the notes after them.", "structure": {"cell": {"a": 12.337, "b": 3.786, "c": 15.347, "beta": 112.49}, "sites": [["Rb", "1a", 0, 0, 0], ["Rb", "2n", 0.3628, 0.5, 0.5733], ["In", "1f", 0, 0.5, 0.5], ["In", "2m", 0.0202, 0, 0.7145], ["In", "2m", 0.3821, 0, 0.0697], ["In", "2n", 0.2778, 0.5, 0.273], ["In", "2n", 0.3251, 0.5, 0.8337], ["S", "1e", 0.5, 0.5, 0], ["S", "2m", 0.1188, 0, 0.4578], ["S", "2m", 0.2289, 0, 0.897], ["S", "2m", 0.3767, 0, 0.3735], ["S", "2m", 0.434, 0, 0.7812], ["S", "2n", 0.0586, 0.5, 0.2107], ["S", "2n", 0.1439, 0.5, 0.6782], ["S", "2n", 0.2667, 0.5, 0.1069]], "relaxed_in": "r²SCAN+rVV10", "starting_structure": "a calculated one from the Materials Project", "slab": {"atoms": 54, "thickness_A": 14.2, "surface_cell": {"a": 7.57, "b": 12.34, "gamma": 90.0}}}, "values": {"surface_energy_J_per_m2": null, "ionisation_energy_eV": null, "electron_affinity_eV": null}, "ground_state": {"method": "r²SCAN+rVV10", "program": "dft", "energy_above_hull_meV_per_atom": 0, "magnetic_order": "none"}, "notes_on_the_results": {"notes": ["More than 3.5 Å below the face, neighbouring atoms move 0.5 Å against each other as the slab relaxes, so it may no longer be a piece of this crystal. So its figures are unreliable, and none is given as a value."], "on_the_method": {"known_error": "None applies, since it gives no value."}}, "run_times": {"this_property": ["The learned potential PET-OMat, first guess at the structure, which DFT may not use (27 atoms): 22 s on 4 vCPUs (AMD EPYC).", "The learned potential PET-OMat, screening and relaxations of candidate slabs, 4 runs: from 2.2 min (at most 128 atoms, 1 face) to 8.1 min (at most 128 atoms, 14 faces) on 16 vCPUs, summing to 19 min.", "r²SCAN+rVV10 relaxation in a fixed cell, 7 runs (cell with vacuum): from 46 s (54 atoms, 6 k-points, 6 steps) to 3.1 min (108 atoms, 6 k-points, 6 steps) on 16 vCPUs (Intel Xeon), summing to 14 min.", "r²SCAN+rVV10 single point, 18 runs: from 13 s (54 atoms, 12 k-points) to 3.3 min (54 atoms, 75 k-points, cell with vacuum) on 16 vCPUs (Intel Xeon), summing to 18 min.", "r²SCAN+rVV10 single point with band energies, 4 runs: from 13 s (27 atoms, 18 k-points, bands at 1 k-point) to 5.7 min (108 atoms, 6 k-points, bands at 14 k-points, cell with vacuum) on 16 vCPUs (Intel Xeon), summing to 14 min.", "HSE06 single point with band energies (27 atoms, 18 k-points, bands at 2 k-points): 42 s on 32 vCPUs (Intel Xeon).", "HSE06 single point, 3 runs (2 k-points, cell with vacuum): from 92 s (54 atoms) to 7.4 min (108 atoms) on 16 vCPUs (Intel Xeon), summing to 12 min.", "Together these used 21 vCPU-hours.", "These runs were for 5 cuts of its faces together."]}}